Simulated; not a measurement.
{"property": "binding of a point defect to a dislocation", "host": "GaAs", "host_structure": "zinc-blende", "dislocation": "Frank partial of vacancy type", "burgers_vector": "1/3⟨111⟩, 3.27 Å long", "line": "⟨110⟩", "fault_plane": "{111}", "core": "Ga core", "form": "a bonding that the learned potential proposed, split or spread over 8 Å", "defect": "interstitial H", "series": ["Interstitials at the Frank partial of vacancy type (Ga core) in GaAs, by defect", "Interstitial H at the dislocations of GaAs, by dislocation"], "definition": "The defect's energy in the perfect crystal less that at its best place found at the core, each over the same cell without it, so that a positive value means attraction. The defect is defined by the atoms added and removed, and may take any shape. The main value has the Fermi level at the middle of each method's own gap, and on each side the charge that HSE06 makes stable there, among those found. The cores' own bands keep their filling.", "cell": "A periodic cell of 616 atoms, 16.0 Å long along the line, has two straight dislocations of opposite sign, joined by a ribbon of intrinsic stacking fault. Each lies 18 Å from the nearest other, and the cell was strained to cancel its mean stress, except along the line. The two cores are chemically unlike, and can carry opposite charges, which shifts each one's electrostatic potential. One dislocation takes the defect.", "method": "Plane-wave PAW DFT in our DFT code, at 0 K, with no vibrations or spin–orbit coupling. Every run has a cutoff of 330 eV (the middle of its fade, and below the program's default for many elements), with our DFT code's larger frozen core for As, and Gaussian smearing of 0.01 eV. r²SCAN relaxed the structures, at its own lattice. The values in HSE06 and a dielectric-dependent r²SCAN hybrid (8.6% exact exchange, which is 1/ε∞ in r²SCAN) are single points on those. Each supercell's energy follows our DFT code's search for lower electronic states, magnetic ones included. The reference is a perfect supercell of 576 atoms with the same length along the line. Forces are under 0.02 eV/Å, at the k-point (¼, ¼, ¼). Charged cells have Kumagai and Oba's correction, with r²SCAN's static permittivity (a mean of 13.7), and the two cells are aligned by the potential at the atoms farthest from the cores. A charge counts only where our own test finds its carriers bound to the defect, and not spread through the cell or along a core. A carrier that only a hybrid's own relaxation would trap is missed.", "search": "At the core the learned potential PET-MAD made 96 relaxations, from unlike hollows and other places and from random leaps. At each charge of the main search another learned potential relaxed 76 starts. DFT relaxed 24 structures: the lowest of those, and at other charges its own lowest and some with a bond opened. The perfect crystal was searched likewise, with 9 in DFT.", "known_errors": "This kind of calculation missed its small check against measurements. In Si, r²SCAN binds neutral O 44% and neutral B 90% more strongly than measured, and neutral Au 53% more weakly, though measurements average over sites. A weaker check of sites, mostly against images of nitride alloys, passed with 9 of 10: in eight cases in GaN, AlN and diamond (four from one experiment) r²SCAN puts the solute on the observed side of the core, as its size alone would, and in GaN it picks the dislocation that gathers more Al, but not the one that gathers more Mg. Binding energies in other hosts, and the charge levels, are unchecked. In 15 repeats, a cell with 1.8 times the atoms changed r²SCAN's binding by 0.025 eV (3%) on average, and by up to 0.08 eV (20%) for a charged dopant in GaAs. In 5, a longer line changed it by 0.016 eV (1%) on average. In 29 random cases, two searches from different seeds, one twice as wide and neither with exchanges of atoms, gave main values within 0.05 eV in 25. For a vacancy and an interstitial in SiC they differed by 0.6 and 0.7 eV (19 and 66%). In 6 cases the energy at some charge differed by over 0.1 eV, so the other charges and the levels are less sure. On 67 bindings in 14 semiconductors, r²SCAN in VASP differed by 0.024 eV (2%) on average, and at most by 0.18 eV (43%), for Cu in InP. That leaves out five in which VASP ended in another spin state, and those in which it gave no value. In 58 tests of r²SCAN, PBEsol and RPBE on small cells, these settings gave forces within 0.5% of those at 600 eV with the default cores.", "doubts": ["A charged defect's binding here includes the electrostatic potential of a charged line, which depends on the distance to the other core, and in a real crystal on its screening."], "charge": {"at_the_core": 1, "in_the_perfect_crystal": 1}, "binding_energy_eV": {"r²SCAN": 1.33, "HSE06": 1.32, "dielectric-dependent r²SCAN hybrid": 1.36}, "agreement": "All find attraction. They span 0.04 eV, or 3% of their mean size.", "by_charge": {"+3": {"r²SCAN at the core": "leaves holes in a band", "r²SCAN in the perfect crystal": "not calculated"}, "+1": {"r²SCAN at the core": "2 Ga at 1.69 Å, 0.0 μB", "r²SCAN in the perfect crystal": "1 As + 1 Ga at 1.54–1.85 Å, 0.0 μB", "binding_eV": {"r²SCAN": 1.33, "HSE06": 1.32}}, "0": {"r²SCAN at the core": "2 Ga at 1.65–1.66 Å, 1.0 μB, and metastable, as freeing carriers to a band gains 0.51 eV", "r²SCAN in the perfect crystal": "1 Ga + 1 As at 1.66–1.72 Å, 1.0 μB, and metastable, as freeing carriers to a band gains 0.14 eV"}, "−1": {"r²SCAN at the core": "2 Ga at 1.72 Å, 0.0 μB", "r²SCAN in the perfect crystal": "1 Ga at 1.65 Å, 0.0 μB", "binding_eV": {"r²SCAN": 1.61, "HSE06": 1.58}}, "−3": {"r²SCAN at the core": "leaves electrons in a band", "r²SCAN in the perfect crystal": "not calculated"}}, "charge_levels": {"about": "Transitions between the charges that count, in eV above the perfect crystal's valence edge, so with no shallow, hydrogen-like ones. HSE06 has only the charges that r²SCAN makes stable in or near its gap, at the core or in the crystal. The core's are given only within the window in which the clean core stays neutral, as judged by the clean array's bands and by opening a bond to trap two carriers.", "r²SCAN": {"crystal's_gap": 0.96, "in_the_perfect_crystal": {"+1/−1": 0.7}, "window": [0.09, 0.85], "at_the_core": {"+1/−1": 0.56}, "binding_eV_with_the_Fermi_level_at_the_window's_ends": [1.33, 1.61]}, "HSE06": {"crystal's_gap": 1.36, "in_the_perfect_crystal": {"+1/−1": 0.92}, "window": [0.1, 1.22], "at_the_core": {"+1/−1": 0.79}, "binding_eV_with_the_Fermi_level_at_the_window's_ends": [1.32, 1.58]}}, "by_place": {"about": "r²SCAN's binding at each unlike place that it relaxed, with the charge +1 there and in the perfect crystal. It leaves out 2 where the defect didn't hold that charge or the other dislocation changed, which may be lower.", "columns": ["x from the core's middle (Å)", "y", "the clean site's volume (% over the crystal's)", "nearest atoms", "binding (eV)"], "rows": [[-0.1, 3.1, 0.2, "2 Ga at 1.69 Å", 1.33], [1.6, -1.1, 2.7, "2 Ga at 1.63–1.66 Å", 0.68], [0.0, -0.2, 1.0, "1 As at 1.53 Å", 0.55], [5.2, 0.0, 8.2, "1 As at 1.54 Å", 0.5], [3.2, 3.7, 2.6, "1 As at 1.54 Å", 0.41]]}, "structures_in_r²SCAN": {"about": "Of the main states. Atoms are given in Å from the guest, with z along the line, and at the core y normal to {111}. The crystal's nearest neighbours are 2.45 Å apart. An interstitial's clean site is the six nearest atoms of the clean cell. A Löwdin charge depends on its basis, and suits only a comparison of the two places.", "clean_core": {"period_ang": 8.02, "in_8.02_ang_of_line": {"rings_of_3_4_5_or_7_atoms": {"4": 2, "5": 7, "7": 6}, "atoms_without_their_four_usual_neighbours": {"As bonded to 5 Ga": 2, "Ga bonded to 3 As and 1 Ga": 6}}, "shortest_and_longest_bonds_ang": {"Ga–As": [2.38, 2.72], "Ga–Ga": [2.4, 2.47]}, "least_and_greatest_bond_angle_deg": [75, 157]}, "at_the_core": {"ang_from_the_core's_middle": 3.1, "side": "level with its middle", "clean_site's_Voronoi_volume_percent_over_the_crystal's": 0.2, "electron's_potential_energy_at_the_clean_site_over_the_far_atoms'_eV": 0.25, "nearest_atoms": "2 Ga at 1.69 Å", "host_atoms_that_moved_over_0.3_bonds": 0, "Lowdin_charge_e": -0.12, "moment_added_to_the_cell_muB": 0.0, "charge_correction_eV": 0.05, "atoms": ["H 0.00 0.00 0.00", "Ga -0.04 0.13 1.69", "Ga -0.04 0.12 -1.69", "As 1.92 -1.25 -2.03", "As 1.92 -1.25 2.03", "As -2.30 -0.59 -2.02", "As -2.30 -0.59 2.02", "As 0.11 2.47 2.00", "As 0.11 2.47 -2.02", "Ga 3.28 -0.79 0.00", "Ga -3.40 0.22 0.00", "Ga -0.99 3.33 -0.01", "As -0.90 -3.67 0.01", "As 3.52 1.73 -0.01", "Ga 0.88 -3.45 -2.03", "Ga 0.88 -3.45 2.03", "As -3.32 2.64 -0.01", "Ga 2.52 2.79 1.99", "Ga -2.28 -2.99 -2.00", "Ga -2.28 -2.98 2.01", "Ga 2.52 2.79 -2.01"]}, "in_the_perfect_crystal": {"nearest_atoms": "1 As + 1 Ga at 1.54–1.85 Å", "host_atoms_that_moved_over_0.3_bonds": 0, "Lowdin_charge_e": -0.03, "moment_added_to_the_cell_muB": 0.0, "charge_correction_eV": 0.06, "atoms": ["H 0.00 0.00 0.00", "As 0.00 1.54 0.00", "Ga 0.00 -1.85 0.00", "Ga -1.21 2.04 2.09", "Ga -1.21 2.04 -2.10", "Ga 2.42 2.04 0.00", "As 1.19 -2.18 2.06", "As -2.38 -2.18 0.00", "As 1.19 -2.18 -2.06", "As 0.01 1.15 4.02", "As -3.48 1.15 2.00", "As 3.48 1.15 2.01", "As -3.48 1.15 -2.01", "As 0.01 1.15 -4.02", "As 3.48 1.15 -2.01", "Ga -0.03 -1.31 4.03", "Ga -3.48 -1.31 2.03", "Ga 3.50 -1.31 1.99", "Ga -0.03 -1.31 -4.03", "Ga -3.48 -1.31 -2.04", "Ga 3.50 -1.31 -1.99"]}}, "run_times": ["r²SCAN relaxation of the host alone in the dipole's cell, with a search for lower electronic states, in our DFT code (616 atoms): 56 s on one H200.", "a search of a defect's sites and shapes, with the learned potential PET-MAD, 2 runs (576 to 616 atoms): 313 to 646 s each on 16 vCPUs (AMD EPYC, Intel Xeon).", "r²SCAN relaxation of the defect in the dipole's cell, with a search for lower electronic states, in our DFT code, 24 runs (617 atoms): 57 to 304 s each on one H100.", "relaxations with a learned potential, and not DFT, 10 runs (577 to 617 atoms): 15 to 33 s each on one shared H100.", "HSE06 single point of the defect in the dipole's cell, with a search for lower electronic states, in our DFT code, 2 runs (617 atoms): 121 to 123 s each on one H100.", "HSE06 single point of the host alone in the dipole's cell, with a search for lower electronic states, in our DFT code (616 atoms): 108 s on one H200.", "r²SCAN relaxation of carriers that the clean core traps, in the dipole's cell, with a search for lower electronic states, in our DFT code, 2 runs (616 atoms): 59 to 102 s each on one H200.", "HSE06 single point of carriers that the clean core traps, in the dipole's cell, with a search for lower electronic states, in our DFT code (616 atoms): 102 s on one H200.", "dielectric-dependent r²SCAN hybrid single point of the defect in the dipole's cell, with a search for lower electronic states, in our DFT code (617 atoms): 156 s on one H100.", "dielectric-dependent r²SCAN hybrid single point of the host alone in the dipole's cell, with a search for lower electronic states, in our DFT code (616 atoms): 134 s on one H200.", "r²SCAN relaxation of the host alone in the perfect supercell, with a search for lower electronic states, in our DFT code (576 atoms): 41 s on one H100.", "r²SCAN relaxation of the defect in the perfect supercell, with a search for lower electronic states, in our DFT code, 9 runs (577 atoms): 47 to 97 s each on one H100.", "HSE06 single point of the defect in the perfect supercell, with a search for lower electronic states, in our DFT code, 2 runs (577 atoms): 98 to 100 s each on one H100.", "HSE06 single point of the host alone in the perfect supercell, with a search for lower electronic states, in our DFT code (576 atoms): 87 s on one H200.", "dielectric-dependent r²SCAN hybrid single point of the defect in the perfect supercell, with a search for lower electronic states, in our DFT code (577 atoms): 127 s on one H100.", "dielectric-dependent r²SCAN hybrid single point of the host alone in the perfect supercell, with a search for lower electronic states, in our DFT code (576 atoms): 114 s on one H200."]}